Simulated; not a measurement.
{"what": "Modifying a surface, as before an etch: added HF, on bare amorphous Al₂O₃", "coverage": "1 HF molecule in the cell, which is 0.9 per nm²", "series": "The coverage changes, through 1, 3, 6, 8, 11 and 16 in the cell.", "method": "Plane-wave PAW DFT in our DFT code, with a smooth cutoff centred on 570 eV, a Γ-centred 2×2 mesh, a dipole correction, and Gaussian smearing of 0.02 eV, extrapolated to zero. Slabs and gases were relaxed in r²SCAN+rVV10. RPBE, rev-vdW-DF2 and HSE06 are single points on the r²SCAN+rVV10 structures and lattice, and of those only rev-vdW-DF2 has dispersion. The cell keeps the untreated lattice, so a modified layer can be strained. Energies have no zero-point, thermal or spin–orbit terms, and none is a barrier. Each slab's energy had a search for lower electronic states, spin-polarised ones included (a lighter one in HSE06). Each gas is the lowest of a few shapes, in each functional's own lowest spin, which needn't be the measured ground state.", "starting_surface": "Al₃₆H₆O₅₇, over 110.9 Å². The slab was cut from a glass that the learned potential PET-MAD-S 1.6 quenched from the melt, and that r²SCAN+rVV10 relaxed to zero stress. Its lower part is held, and carries three split water molecules. That potential placed the water, and annealed the slab, and r²SCAN+rVV10 then chose among several forms. This is one patch of 1.1 nm² of one glass, whose sites differ from each other and from other patches'.", "search": "Basin hopping with short anneals, on the learned potentials PET-MAD-XS and PET-MAD-S (1.6), which have no spin, tried 4,723 structures, with the added atoms on the surface, in its bonds and beneath it. The lowest structures with other added elements were also tried here, first on a learned potential. The surface's own atoms could move, but none was added or lost. A structure didn't count if a molecule had come off (but for a hydride that hydrogen bonds hold), if two like added atoms had bonded, if one lay among the held atoms, or if it stood over 6 Å above the starting top. DFT calculated 16 of them and relaxed 6, with PET-MAD-S choosing the optimiser's steps. The lowest in this cell needn't be the real surface's form, nor one that it can reach.", "known_errors": "This surface's values haven't been checked against measurements. On elemental metals, r²SCAN+rVV10 overbound 14 measured adatoms by a mean 12% of their bonds (0.41 eV), and RPBE erred by 5%. Against nine measured enthalpies of reactions among main-group gases, the bare electronic energies were off by a mean 2% (0.16 eV) in r²SCAN+rVV10, 8% in RPBE, 5% in rev-vdW-DF2 and 2% in HSE06. Against four of tungsten's fluorides, which also lack spin–orbit coupling, r²SCAN+rVV10 overbound by a mean 7% (0.9 eV). Removal energies haven't been checked against measurements, and aren't etch rates. They can jump by several eV between coverages, with how well the hole heals. Of about 1,600 whose remaining atoms another calculation also reached, a fifth were over 10% lower with the rest in its lowest known form. RPBE's removal energies can be far below the others'. In one test each on Si, TiN and HfO₂, relaxing the slabs in RPBE at its own volume raised them by 1, 5 and 19% (up to 0.65 eV), which closed under a fifth of that difference. A second search, twice as hard and from another seed, ended over 0.05 eV a cell above or below the first in 3 of 78 plain overlayers, and in 33 of 76 rebuilt layers. Those 33 differed by a median 3% of the mean reaction energy (0.04 eV), and four by over 10%. On the same structures and one k-point, VASP differed from our DFT code by a mean 0.7% in both 173 reaction energies (0.01 eV) and 100 removal energies (0.03 eV). Lower structures can still have been missed. A rebuilt layer's shift of levels depends on the structure that its search ended in, which all the methods share. In 76 such layers a second search moved it by a mean 22% (0.24 eV) in r²SCAN+rVV10, and by up to 2 eV, with a change of sign. It moved 78 plain overlayers' shifts by a mean 4%, and seven of those by 0.05 to 0.5 eV.", "lowest_structure_in_r²SCAN+rVV10": "Back bonds broken in the cell: 1. Added atoms that lie beneath a neighbour, other than H on N, O or a halogen: 0. Still whole: 0 of the 1 HF. New bonds among the surface's own atoms: 2 Al–O.", "reaction_energies_eV (negative is downhill)": [{"reaction": "HF(g) → HF(surface, split or whole)", "mean_from_the_starting_surface": {"r²SCAN+rVV10": -2.8, "RPBE": -2.3, "rev-vdW-DF2": -2.65, "HSE06": -2.54}, "methods_on_its_sign": "they agree"}], "the_modified_layer": {"about": "All in r²SCAN+rVV10, as means over each group. For the surface's own atoms, two numbers are the values before and after the modification. Bonds are judged by distance. A back bond joins two of the starting surface's atoms, other than H and terminal groups, and counts as broken once it's 25% longer or another atom has gone into it. ICOHP (more negative for a stronger covalent bond, and not a bond energy) and the bond order ICOBI come from our DFT code's own, still provisional projection, and compare only between bonds of the same elements. Bader's charges are left out where their basins are in doubt. Löwdin's depend on the projection, and show only trends.", "added_atoms": [{"atoms": "1 F, bonded to 1 Al", "height_over_those_Å": 1.53, "Bader_charge_e": -0.89, "Löwdin_charge_e": -0.55, "F–Al": {"length_Å": 1.649, "ICOHP_eV": -7.61, "ICOBI": 0.65}}, {"atoms": "1 H, bonded to 1 O", "height_over_those_Å": 0.92, "Bader_charge_e": 0.62, "Löwdin_charge_e": 0.44, "H–O": {"length_Å": 0.959, "ICOHP_eV": -9.24, "ICOBI": 0.8}}], "lowest_and_highest_added_atom_over_the_starting_top_Å": [0.66, 1.25], "mean_distance_to_the_nearest_like_added_atom_Å": {"F": 10.36, "H": 10.36}, "the_surface's_atoms": [{"atoms": "1 Al, bonded to 1 F of the added atoms", "rise_Å": 0.94, "Bader_charge_e": [2.56, 2.6], "change_of_Löwdin_charge_e": 0.09, "back_bonds_an_atom": {"before": 4.0, "kept": 3.0, "broken": 1.0}, "kept_back_bonds": {"to": "O", "length_Å": [1.725, 1.773], "ICOHP_eV": [-6.67, -5.74], "ICOBI": [0.629, 0.54]}}, {"atoms": "1 O, bonded to 1 H of the added atoms", "rise_Å": -0.25, "Bader_charge_e": [-1.68, -1.48], "change_of_Löwdin_charge_e": 0.13, "back_bonds_an_atom": {"before": 2.0, "kept": 2.0}, "kept_back_bonds": {"to": "Al", "length_Å": [1.719, 1.857], "ICOHP_eV": [-7.38, -5.23], "ICOBI": [0.769, 0.461]}}], "broken_back_bonds_in_the_cell": 1}, "levels_eV": {"about": "The edges are the highest filled and lowest empty levels on the mesh, from the vacuum over the top face. The whole slab's are often states of its untreated back, so the upper half's take only levels with a third or more of their weight above about the starting slab's middle, and can jump by 1 eV or more as a level crosses that share. They are a thin slab's, which may be surface states, and aren't the bulk's ionisation energy or electron affinity.", "edges": {"r²SCAN+rVV10": {"before": {"whole_slab": [-7.21, -2.87], "upper_half": [-7.21, -2.87]}, "after": {"whole_slab": [-7.44, -3.02], "upper_half": [-7.44, -3.02]}}, "HSE06": {"before": {"whole_slab": [-8.04, -2.64], "upper_half": [-8.04, -2.64]}, "after": {"whole_slab": [-8.28, -2.82], "upper_half": [-8.28, -2.82]}}}, "rise_of_the_vacuum_level_over_the_held_atoms'_potential": {"r²SCAN+rVV10": 0.23, "RPBE": 0.24, "rev-vdW-DF2": 0.22, "HSE06": 0.25}}, "other_structures": {"others_that_r²SCAN+rVV10_relaxed_to_within_0.01_to_0.2_eV_a_cell": 5, "some_with_other_sites_or_bonds (which needn't be the next lowest)": [{"r²SCAN+rVV10_energy_above_this_one_eV_a_cell": 0.07, "added_atoms": "1 F bonded to 1 Al; 1 H bonded to 1 O. Broken bonds of the surface's own: 0. New ones: 3."}]}, "structure": {"about": "Relaxed in r²SCAN+rVV10, in Cartesian Å, and without its 57 deepest atoms.", "cell": [[10.363, 0.0, 0.0], [-0.074, 10.699, 0.0], [0.0, 0.0, 30.0]], "added": ["F 9.86 2.46 13.35", "H 9.10 6.94 12.76"], "others": ["O 8.85 6.81 11.84", "Al 9.25 2.55 11.82", "O 8.61 4.15 11.41", "O 8.46 1.13 11.26", "Al 7.61 5.60 11.09", "O 0.97 8.00 11.07", "O 3.39 9.90 10.91", "O 6.04 4.65 10.90", "O 3.44 6.70 10.87", "O 6.44 7.05 10.85", "O 3.04 3.90 10.83", "Al 2.62 8.35 10.67", "O 6.26 9.85 10.60", "Al 10.14 6.88 10.54", "O 0.56 5.32 10.54", "O 5.09 1.80 10.48", "O 0.07 2.72 10.44", "Al 5.05 6.05 10.37", "Al 2.29 5.33 10.36", "Al 4.84 0.04 10.34", "Al 7.83 0.02 10.21", "Al 6.90 8.36 9.84", "Al 9.62 4.24 9.83", "O 8.56 9.11 9.83", "Al 3.59 2.65 9.82", "Al 6.06 3.26 9.79", "O 8.61 5.95 9.55", "O 0.84 10.36 9.54", "Al 0.67 1.40 9.53", "O 2.42 1.53 9.19", "O 7.69 3.16 9.16", "Al 10.11 9.14 8.95", "O 2.62 8.55 8.84", "O 4.64 3.50 8.68", "Al 2.59 10.39 8.67", "O 0.13 7.39 8.65", "O 5.20 5.98 8.65", "O 2.44 5.63 8.58", "O 4.44 10.56 8.55", "O 7.28 0.46 8.53", "O 9.84 1.40 8.20", "O 6.34 8.42 8.14"]}, "run_times": ["r²SCAN+rVV10 relaxation of the starting surface in our DFT code, with other functionals' single points (99 atoms): 1,185 s on 16 vCPUs (Intel Xeon).", "r²SCAN+rVV10 relaxations of a gas in our DFT code, with other functionals' single points (2 atoms): 1,851 s on 8 vCPUs (AMD EPYC).", "relaxations with the treatment undone, on the learned potential PET-MAD-S (1.6): 38 s on 16 vCPUs (Intel Xeon 6975P-C).", "HSE06 single points in our DFT code, from r²SCAN+rVV10's states, 2 runs (99 to 101 atoms): 407 to 434 s each on 32 vCPUs (AMD EPYC, Intel Xeon).", "basin hopping on the learned potentials PET-MAD-XS and PET-MAD-S (1.6), 2 runs (101 atoms): 1,173 to 1,213 s each on 16 vCPUs (AMD EPYC, Intel Xeon).", "r²SCAN+rVV10 relaxations of a coverage's candidates in our DFT code, with other functionals' single points (101 atoms): 2,903 s on 16 vCPUs (Intel Xeon).", "relaxations with a learned potential, and not DFT, 2 runs (101 atoms): 1 s each on one shared H100.", "a look for atoms to remove, on the learned potential PET-MAD-S (1.6): 1 s on 16 vCPUs (AMD EPYC)."]}